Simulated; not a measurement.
{"property": "migration barrier of a dopant or an impurity", "host": "InGaZnO4", "host_structure": "ordered crystalline", "guest": "K", "defect": "interstitial K", "charge": 1, "unpaired_electrons": 0, "choice_of_charge": "Only this charge was tried. It needn't be the stable one at a given Fermi level.", "definition": "The highest point of the lowest path that was found on which the guest can travel without end in at least one direction, counted from the defect's lowest form (a form is a relaxed local minimum), at a fixed charge and spin. As for diffusion in equilibrium, the path needn't pass through that form, though a guest that starts there has to get out of it first. The guest may take a host atom's site while that atom stays beside it (within 3.3 Å for the lowest form, unless the path has a lower one, and about 4.6 Å on the way, or 0.3 Å more in the larger cell). It leaves out the energy to form the defect, and any trapping at others.", "method": "Plane-wave PAW DFT in our DFT code, on the host's r²SCAN lattice, with the supercell fixed and all atoms free. Forms were relaxed from many starts and joined by climbing-image elastic bands, in r²SCAN at 420 eV, in 84 sites with one mean-value k-point. The search then went on from its low forms and hops in 252 sites with one mean-value k-point. In all it took 166 relaxations and 142 bands in r²SCAN. r²SCAN's barrier is from single points on the deciding structures, at 520 eV with 2×2×2 k-points. HSE06's adds to each of those the change from r²SCAN to HSE06 in the 84-site cell, where both relaxed the forms and the bands. HSE06 had no search of its own. The barrier has no spin polarisation. Single points at 420 eV, with the searches' k-points, then tested the lowest form and the highest saddle against r²SCAN's triplet and, if that lay under 2.5 eV above, against a start with opposite spins. Warnings about magnetism can come from those. A charged cell has a uniform background, and no correction, which would nearly cancel in a barrier. There is no zero-point, thermal, spin–orbit or added dispersion term.", "known_errors": "Against measured barriers of interstitials, r²SCAN missed 13 in covalent semiconductors, mostly silicon, by 0.11 eV on average (at worst 0.75 too low); 5 of H, Li and He in TiO₂, SnO₂ and In₂O₃ by 0.42 eV on average (at worst 1.15 too low); and 10 loosely measured ones, most in nitrides, by 0.43 eV on average (at worst 1.15 too low). HSE06 did about as well. None was of a halogen or in HfO₂, ZrO₂ or Al₂O₃, and a measured barrier can include trapping or be along a harder direction. The search can miss a lower form or path. A second one, with other random starts and twice the effort, moved 3 of 97 barriers by over 0.1 eV. VASP, on the same structures, came within 0.02 eV of 18 r²SCAN barriers of closed-shell defects in hosts with a gap, on average, and 0.11 at worst.", "doubts": ["Some of these results are doubtful; see the notes after them."], "migration_barrier_eV": {"r2SCAN": 1.03, "HSE06": 1.0}, "r2SCAN_barrier_is_for_travel": "along [0 1 0]", "directions": {"about": "These are r²SCAN's as relaxed, and those by extent count from form A. Directions and planes are in the conventional cell, and stand for their equivalents, which together may span more dimensions than one path does. All but the lowest had a lighter search, and so are upper bounds.", "r2SCAN_barriers_by_extent_of_travel_eV": {"along [0 1 0]": 1.03, "within the (0 0 1) plane": 1.57, "in all three dimensions": 2.23}, "if_it_never_rests_on_a_host_site": {"r2SCAN_barrier_eV": 0.39, "from_a_form_whose_r2SCAN_energy_is_eV": 0.64, "which_is": "K 0.6 Å from a site of Zn, with a displaced Zn atom 2.6 Å from it. Nearest to the guest are 5 O at 2.25 to 2.51 Å and 1 Zn at 2.56 Å."}}, "path": {"about": "Structures and energies here are r²SCAN's as relaxed, before the final single points, and energies count from form A. A letter stands for all of a form's copies by symmetry, and a hop may be taken either way. Up to five of the lowest forms are listed, with those on the path. Other atoms than those named may lie well off their sites.", "forms": {"A": {"r2SCAN_energy_eV": 0.0, "is": "K 0.3 Å from a site of Zn, with a displaced Zn atom 2.8 Å from it. Nearest to the guest are 5 O at 2.32 to 2.54 Å and 1 Zn at 2.80 Å."}, "B": {"r2SCAN_energy_eV": 0.64, "is": "K 0.6 Å from a site of Zn, with a displaced Zn atom 2.6 Å from it. Nearest to the guest are 5 O at 2.25 to 2.51 Å and 1 Zn at 2.56 Å."}, "C": {"r2SCAN_energy_eV": 0.66, "is": "K 0.6 Å from a site of Zn, with a displaced Zn atom 2.5 Å from it. Nearest to the guest are 5 O at 2.25 to 2.48 Å and 1 Zn at 2.55 Å."}, "D": {"r2SCAN_energy_eV": 0.69, "is": "K 0.8 Å from a site of Zn, with a displaced Zn atom 2.6 Å from it. Nearest to the guest are 5 O at 2.27 to 2.58 Å and 2 Zn at 2.58 to 2.74 Å."}, "E": {"r2SCAN_energy_eV": 0.76, "is": "K between the sites, with a displaced Zn atom 2.7 Å from it. Nearest to the guest are 5 O at 2.42 to 2.66 Å, 2 Zn at 2.68 to 2.77 Å and 2 Ga at 2.95 to 2.97 Å."}, "F": {"r2SCAN_energy_eV": 0.83, "is": "K between the sites. Nearest to the guest are 6 O at 2.35 to 2.36 Å, 4 Zn at 2.62 Å and at least 2 Ga at 2.67 Å."}}, "hops": [{"hop": 1, "between": ["C", "A"], "largest_moves": "Zn by 1.9 Å and K by 0.6 Å", "r2SCAN_energies_along_it_eV": [0.66, 0.64, 0.68, 0.53, 0.14, 0.0]}, {"hop": 2, "between": ["C", "F"], "largest_moves": "K by 2.1 Å and Zn by 1.7 Å", "r2SCAN_energies_along_it_eV": [0.66, 0.71, 0.74, 0.96, 1.03, 1.02, 0.94, 0.83], "is_the_highest": true}], "a_sequence_of_hops_that_repeats": [1, 2, 2, 1], "at_the_highest_saddle": "Nearest to the guest are 5 O at 2.28 to 2.52 Å, 3 Zn at 2.63 to 2.71 Å, 1 Ga at 2.66 Å and 1 O at 2.73 Å."}, "r2SCAN_as_relaxed_by_sites_in_the_supercell_eV": {"84": 1.15, "252": 1.03, "84, for the larger cell's form and saddle": 1.39}, "structures": {"about": "The cells are the host's r²SCAN ones. The atoms are those within 4.5 Å of the guest, in Å from it, as r²SCAN relaxed them. The saddle needn't lie beside the lowest form.", "space_group": "P2/m (10)", "conventional_cell_ang": [[5.758, 0.0, 0.0], [0.0, 3.296, 0.0], [-2.003, 0.0, 8.598]], "supercell_ang": [[7.76, 9.887, -8.598], [7.76, -9.887, -8.598], [-9.513, 9.887, -8.598]], "lowest_form": ["K 0.00 0.00 0.00", "O 1.40 -1.73 -0.64", "O -2.24 0.31 -0.52", "O 0.25 0.58 2.32", "O 1.32 2.11 -0.47", "O 0.29 0.27 -2.50", "Zn 1.19 2.08 1.44", "Zn 0.15 -3.09 -0.09", "Ga -2.85 -1.38 -0.18", "Zn -1.78 0.30 -2.62", "Ga 1.23 -1.42 -2.60", "Ga 3.13 -1.40 -0.18", "O 0.13 -2.90 1.90", "Ga 1.18 1.92 -2.64", "In 1.13 -1.33 3.01", "Ga -2.85 1.99 -0.16", "O -2.70 -1.30 1.78", "O -1.83 -2.98 -0.34", "In -1.83 0.34 2.99", "O 3.01 -1.32 1.78", "Zn 0.06 3.73 -0.28", "Ga 3.20 1.96 -0.35", "O -2.74 1.95 1.78", "O -2.80 -1.42 -2.37", "O 0.21 -3.04 -2.51", "O 4.00 0.26 -0.40", "O 3.11 1.94 1.69", "O 0.09 3.62 1.83", "O -1.88 3.60 -0.38", "O 3.11 -1.34 -2.45", "O -2.80 2.01 -2.41", "O 3.06 1.94 -2.36", "O 0.25 3.60 -2.43", "O -0.84 -1.30 4.07", "Zn -1.74 -3.01 -2.74", "In 0.98 1.84 3.95"], "highest_saddle": ["K 0.00 0.00 0.00", "O -1.60 1.04 1.25", "O 1.07 1.06 -1.77", "O 2.10 -0.64 0.81", "O -1.97 -0.49 -1.49", "O -1.12 -2.13 0.74", "Zn -1.09 1.17 -2.09", "Zn 1.85 1.13 1.49", "Ga -2.28 -0.67 1.21", "Zn 0.95 -2.28 1.11", "O 1.01 -2.09 -1.44", "Ga 2.02 -0.57 -1.95", "Zn -0.99 -2.17 -1.83", "O 0.87 1.06 3.05", "O 1.98 2.69 0.48", "O -1.97 2.65 -1.27", "Ga -2.10 2.76 0.95", "Ga 1.96 2.71 -1.74", "O -2.11 -0.73 3.05", "O 0.84 -2.21 3.03", "O -3.95 -0.63 0.50", "O 3.76 -0.57 -1.35", "Ga 3.93 -0.63 0.89", "In -1.13 1.10 3.80", "O -0.91 1.09 -3.94", "Ga -3.82 -0.57 -1.68", "O 1.97 -0.59 -3.79", "O 1.91 -3.83 0.53", "Ga -1.97 -3.82 0.87", "O -1.96 -3.79 -1.33", "O -0.91 -2.19 -3.79", "Zn 0.89 4.30 0.95"]}, "notes_on_the_results": {"doubts": ["r²SCAN's barrier changed by -0.36 eV from the smaller supercell to the larger, so it may not be converged in the cell's size.", "In r²SCAN a form with the displaced host atom further from the guest, or the host further rearranged, lies up to 0.2 eV below the lowest compact form. It isn't the zero here, so the barrier may be too low by that much, or the defect may break up before it travels."]}, "warnings_in_any_run_including_those_set_aside": {"cutoff_below_recommended": "The cutoff of 420 eV is below the recommended 500 eV.", "neb_end_point": "The first end point is at least 0.004 eV higher than another geometry on the same side of the energy maximum, so the barrier from this end point is underestimated.", "lost_moment": "An atom or the cell lost its initial magnetic moment."}, "run_times": ["a first look at one charge, with several r²SCAN relaxations side by side, in our DFT code (85 atoms): 152 s on 16 vCPUs (AMD EPYC).", "a stretch of the search, which is many r²SCAN relaxations and elastic bands, in our DFT code, 6 runs (85 to 253 atoms): 2,234 to 6,940 s each on 16 vCPUs (AMD EPYC).", "r²SCAN single point, in our DFT code, 2 runs (85 atoms): 18 to 24 s each on 16 vCPUs (AMD EPYC).", "r²SCAN single point, at the higher cutoff and on the finer mesh, in our DFT code, 5 runs (253 atoms): 313 to 374 s each on 16 vCPUs (AMD EPYC).", "relaxations in r²SCAN and then in HSE06, in our DFT code (85 atoms): 114 s on 16 vCPUs (AMD EPYC).", "elastic bands in r²SCAN and then in HSE06, with their ends' relaxations, in our DFT code, 4 runs (85 atoms): 318 to 647 s each on 16 vCPUs (AMD EPYC).", "HSE06 single point, in our DFT code (85 atoms): 54 s on 16 vCPUs (AMD EPYC).", "r²SCAN single points that test a closed shell against spin-polarised states, in our DFT code, 3 runs (85 to 253 atoms): 51 to 711 s each on 16 vCPUs (AMD EPYC)."]}